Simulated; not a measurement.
{"formula": "Ba2NiP2", "space_group": "C2/m", "property": "band gap", "method": {"name": "HSE06, without phonons or spin–orbit coupling", "program": "dft", "known_error": "In our tests HSE06 closed several narrow gaps, of up to 0.3 eV, and an optical one of 0.75 eV. A zero can also be false where the real crystal has a lower symmetry."}, "structure": {"cell": {"a": 11.734, "b": 4.023, "c": 10.999, "beta": 106.26}, "sites": [["Ba", "4i", 0.0897, 0, 0.4033], ["Ba", "4i", 0.3008, 0, 0.8636], ["Ni", "4i", 0.4325, 0, 0.1733], ["P", "4i", 0.0337, 0, 0.9091], ["P", "4i", 0.3595, 0, 0.3403]], "relaxed_in": "r²SCAN+rVV10", "starting_structure": "a guess, made by putting other elements into a known structure and scaling its cell"}, "values": {"band_gap_eV": 0.0}, "ground_state": {"method": "r²SCAN+rVV10", "program": "dft", "energy_above_hull_meV_per_atom": 119, "band_gap_eV": 0.0, "magnetic_order": "none"}, "run_times": {"this_property": ["HSE06 single point with band energies (10 atoms, 80 k-points, bands at 9 k-points): 4.9 min on 16 vCPUs (AMD EPYC)."]}}